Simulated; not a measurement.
{"formula": "Zr4GeAs", "space_group": "P4/mcc", "property": "relaxed structure and formation energy", "method": {"name": "r²SCAN", "program": "dft", "known_error": "On alloys and other crystals with few anions or none in our tests, it missed measured formation enthalpies by 0.05 eV per atom and volumes by 1.5% on average. Its competing phases and elements may have used any of our builds. Put on one zero, their energies agreed within 0.13 meV per atom in nine of ten, but about one magnetic run in fifty ended in another state."}, "notes": ["A learned potential took the relaxation's first steps, and DFT finished it. No distortion of lower symmetry was looked for, except any that an order of spins or orbitals brings, so the crystal may be unstable against one.", "The hull is built from a list of measured and predicted phases of these elements, in the same method. Most of those were relaxed by a learned potential and then loosely by DFT, which in a few left the potential's cell as it was.", "In our tests the cohesive energies of 22 transition metals missed by 0.4 eV per atom on average, and a compound carries its elements' errors in proportion.", "The states at the Fermi level are averaged over about 0.1 eV.", "The formation energy is relative to ω-Zr (lower in r²SCAN than its usual form), diamond Ge and black As (not its usual form).", "Our list of phases has no other structure of this formula, so none was compared."], "values": {"formation_energy_eV_per_atom": -0.911, "energy_above_hull_meV_per_atom": 17, "cohesive_energy_eV_per_atom": 5.83, "band_gap_eV": 0.0, "states_at_fermi_level_per_eV_per_atom": 0.33, "unenhanced_sommerfeld_coefficient_mJ_per_K2_per_mol_of_atoms": 0.79, "density_g_per_cm3": 7.13, "volume_Å3_per_atom": 19.89, "magnetic_order": "none", "dimensions_of_bonding": 3, "is_polar": false, "nearest_neighbours_Å": {"As–As": 2.74, "Ge–Ge": 2.74, "Zr–As": 2.84}, "neighbours": {"Zr": "2 As at 2.84 Å, 2 Ge at 2.84 Å and 11 Zr at 2.94 to 3.53 Å", "Ge": "2 Ge at 2.74 Å and 8 Zr at 2.84 Å", "As": "2 As at 2.74 Å and 8 Zr at 2.84 Å"}, "lowest_mixture_of_other_formulas": [{"formula": "Zr2Ge", "space_group": "I4/mcm", "share_of_atoms": 0.5, "formation_energy_eV_per_atom": -0.806, "structure_is_by_analogy": true}, {"formula": "Zr7As4", "space_group": "C2/m", "share_of_atoms": 0.367, "formation_energy_eV_per_atom": -1.126, "structure_is_from": "the Materials Project"}, {"formula": "Zr3As", "space_group": "P4_2/n", "share_of_atoms": 0.133, "formation_energy_eV_per_atom": -0.834, "structure_is_from": "the Materials Project"}], "energy_above_that_mixture_meV_per_atom": 17}, "structure": {"cell": {"a": 6.606, "c": 5.471}, "sites": [["Zr", "8m", 0.1572, 0.343, 0], ["Ge", "2a", 0, 0, 0.25], ["As", "2c", 0.5, 0.5, 0.25]], "relaxed_in": "r²SCAN", "before_relaxation": {"source": "a calculated one from the Alexandria database", "space_group": "P4/mcc", "cell": {"a": 6.635, "c": 5.479}, "sites": [["Zr", "8m", 0.1569, 0.3425, 0], ["Ge", "2a", 0, 0, 0.25], ["As", "2c", 0.5, 0.5, 0.25]]}}, "notes_on_the_results": {"notes": ["The relaxed crystal is itself among the listed phases, one from Alexandria.", "No lower state came from starting with parallel spins."]}, "run_times": {"relaxation_and_ground_state": ["The learned potential PET-MAD, first guess at the structure, which DFT may not use (12 atoms): 9 s on 4 vCPUs (AMD EPYC).", "r²SCAN single point, 5 runs (12 atoms): from 9 s (128 k-points, light settings) to 20 s (128 k-points, spin-polarised, light settings) on 4 vCPUs (AMD EPYC), summing to 78 s.", "r²SCAN relaxation (12 atoms, 160 k-points, 5 steps): 7 s on 16 vCPUs (AMD EPYC).", "r²SCAN single point with band energies (12 atoms, 180 k-points, bands at 106 k-points): 12 s on 16 vCPUs (AMD EPYC).", "Together these used 11 vCPU-minutes."]}}